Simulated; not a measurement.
{"material": "amorphous SiO₂/largely crystalline HfO₂ with an oxide layer of 50% Hg and 50% Lu", "family": "dipole layers between amorphous silica and largely crystalline hafnia", "design": {"dopant": "Lu", "codopant": "Hg", "share": 50}, "added_cations_1e14_per_cm2": {"Hg": 3.63, "Lu": 3.63}, "method": "Learned potentials made this structure. NEP89 quenched the two films, and PET-MAD relaxed them, and then, with every mass set to 25 u, melted the middle of the stack at 5000 K, held it at 3200 K for 4.5 ps, cooled it to 1400 K in 9 ps and then to 100 K, and relaxed it. r²SCAN at 500 eV (PAW, Γ point, dipole correction) then relaxed it for up to 12 steps, towards 0.12 eV/Å. Atoms tagged 0 stayed where the potentials put them, and those tagged 2 moved as one body. The undoped stacks' and crystalline oxides' values were calculated beforehand in the DFT code, with the same PAW files. A threshold shift is the vacuum step of a blank, which is the same stack with a layer of HfO₂, less this stack's.", "check_against_measurements": "This method missed its check: for six elements, differences between mean shifts were 0.32 V off, where 0.25 was allowed and predicting no change gives 0.44. That supports a large change's direction, and not its size. The other quantities are unchecked. No measured shift was compared for Hg. No measured shift was compared for Lu.", "limits": "There is no silicon channel, gate metal or fixed charge, and the layer was put at the interface by hand. The potentials have no explicit long-range electrostatics. PET-MAD's energies favour large dipoles more than r²SCAN's do, so it probably exaggerates differences between layers. The slab's free faces can set its gap. The melt's height is fixed by an assumed volume for each oxide, which the added thickness mostly repeats.", "note": "This is one small glass. Its step scatters from glass to glass by 0.6 to 1.2 V, depending on the layer, so only the mean of many is a prediction. A state's shares are as the DFT code divides it among the atoms, and another division would give other shares.", "zero_of_the_shifts": "The blank only adds HfO₂ to HfO₂, which should shift nothing, yet its vacuum step lies 0.26 ± 0.05 V from that of the stack with no layer, for an unknown cause. So the zero of these shifts is unsure by about that much, and those from the blank were mostly more negative than the measured ones.", "r2SCAN": {"vacuum_step_hafnia_less_silica_eV": -0.604, "slab_gap_eV": 2.088, "highest_filled_state_shares": {"Si": 0.0, "O": 0.94, "Hf": 0.04, "Hg": 0.0, "Lu": 0.02}, "lowest_empty_state_shares": {"Si": 0.01, "O": 0.44, "Hf": 0.04, "Hg": 0.5, "Lu": 0.01}, "threshold_shift_V": -1.175, "largest_force_left_eV_per_angstrom": 1.463, "dopants": {"Hg": {"effective_coordination_number": 2.19, "oxygen_bond_angstrom": 2.029, "share_of_its_oxygens_on_Si": 0.5, "share_of_its_oxygens_on_Hf": 0.5}, "Lu": {"effective_coordination_number": 5.38, "oxygen_bond_angstrom": 2.21, "share_of_its_oxygens_on_Si": 0.33, "share_of_its_oxygens_on_Hf": 0.78}}, "Si_O_Si_bridges": 42, "oxygens_on_one_Si": 12, "O_O_bonds": 0}, "structure_from_the_learned_potentials": {"cell_angstrom": [10.5, 10.5, 29.0], "elements": "Si O O Si O O O O O O O O O O Si O O O O Si O Si O Si O O O Si O O Si O Si Si O O O O O Si O O Si Si Si Si Si O O O O O O Si Si O O O Si Si Si Si O O O O O O Si Si O O O O O Hf O O Hf Hf O O O Hf Hf O Hf O Hf O O Hf O O O O O O O O O O Hf Hf O Hf O Hf Hf Hf O O Hf O O O O O O O O Hf O O O O O O Hf O O Hf O Hf Hf O Hf O Hf Hf Hf O O O O O Hg Hg O O Hg O O Hg Lu Lu Lu O O O Lu O", "tags": "011000001100101101111111010100100110011011101011111001101100001100000110122221121212221222111222221221211121111121112211121121211222111122212122111111111111111111", "positions_angstrom": [[5.218, 5.362, 7.951], [0.705, 6.738, 14.688], [8.962, 3.562, 9.335], [4.324, 3.213, 6.062], [1.137, 1.319, 5.878], [6.629, 0.207, 6.08], [0.399, 10.289, 8.032], [4.559, 6.758, 7.392], [5.516, 6.965, 11.92], [3.081, 7.112, 13.854], [2.836, 3.386, 5.42], [2.194, 7.564, 6.608], [0.846, 8.151, 9.901], [7.838, 1.337, 8.198], [1.9, 3.423, 9.275], [9.738, 6.016, 10.152], [4.456, 1.588, 6.191], [8.983, 9.214, 9.676], [7.246, 7.071, 13.929], [0.213, 1.634, 11.284], [5.41, 5.742, 9.523], [4.461, 9.727, 9.361], [3.726, 0.153, 10.463], [5.193, 6.12, 16.79], [0.028, 6.51, 5.46], [1.092, 0.234, 11.428], [10.154, 7.907, 7.613], [0.19, 7.068, 10.942], [5.563, 3.87, 5.186], [4.366, 4.037, 7.485], [2.676, 0.186, 11.75], [4.326, 9.26, 6.24], [7.028, 4.199, 5.888], [9.895, 4.859, 9.034], [9.57, 7.877, 11.821], [3.38, 8.829, 8.604], [7.637, 2.713, 6.096], [5.444, 8.573, 9.892], [2.942, 9.317, 12.546], [1.472, 2.885, 6.157], [1.262, 6.444, 11.956], [7.249, 8.998, 12.033], [6.33, 7.953, 12.985], [0.607, 7.782, 6.29], [1.735, 6.252, 13.493], [0.201, 0.11, 6.411], [8.297, 8.397, 10.927], [7.495, 7.169, 10.21], [1.102, 2.388, 10.177], [0.128, 2.403, 12.672], [5.169, 8.775, 13.795], [1.792, 2.91, 7.748], [9.182, 0.542, 6.099], [5.898, 7.076, 10.357], [8.231, 2.11, 9.615], [9.522, 5.233, 7.509], [6.89, 2.232, 10.507], [3.314, 3.749, 9.932], [10.381, 8.952, 8.845], [7.81, 1.194, 6.596], [5.103, 0.162, 6.632], [3.623, 8.076, 7.179], [1.01, 4.762, 9.162], [9.285, 1.305, 10.56], [5.194, 0.178, 8.24], [0.514, 9.245, 5.576], [6.644, 5.122, 7.183], [0.252, 3.848, 5.684], [9.777, 5.136, 5.922], [3.535, 8.664, 13.915], [3.087, 1.528, 12.603], [8.309, 4.967, 5.2], [5.429, 8.315, 18.906], [5.503, 8.399, 21.989], [5.505, 5.68, 21.805], [2.007, 6.935, 23.386], [2.006, 5.681, 21.805], [3.757, 4.598, 20.189], [9.019, 5.848, 19.648], [5.501, 1.679, 23.378], [7.119, 1.667, 19.736], [3.752, 0.386, 23.743], [3.979, 1.733, 19.718], [7.252, 9.517, 22.275], [0.254, 4.272, 22.292], [2.001, 3.154, 21.996], [2.366, 0.472, 16.401], [7.25, 2.827, 23.812], [9.0, 1.679, 23.381], [9.003, 3.158, 22.0], [9.081, 2.052, 17.987], [5.442, 6.34, 19.883], [9.133, 7.259, 18.056], [7.252, 8.081, 23.809], [1.997, 0.431, 21.792], [9.007, 5.686, 21.811], [9.0, 0.432, 21.792], [2.005, 8.401, 21.988], [0.211, 7.035, 20.107], [0.251, 2.826, 23.814], [5.502, 0.428, 21.791], [3.631, 9.763, 20.134], [3.753, 4.269, 22.285], [2.1, 0.77, 19.666], [0.294, 4.47, 20.076], [3.462, 8.497, 18.334], [3.755, 8.083, 23.807], [1.923, 5.856, 19.719], [5.523, 0.932, 16.349], [0.253, 3.267, 18.116], [5.696, 2.521, 17.448], [3.53, 7.116, 19.876], [5.504, 6.933, 23.388], [7.34, 7.056, 19.786], [7.32, 9.705, 20.121], [3.961, 7.205, 16.874], [7.25, 0.385, 23.748], [3.757, 5.638, 23.76], [3.678, 1.708, 15.61], [2.089, 1.964, 17.927], [2.117, 4.758, 13.923], [3.754, 9.518, 22.271], [9.138, 9.752, 18.118], [2.101, 4.636, 18.131], [7.254, 5.638, 23.765], [1.729, 9.813, 18.09], [9.004, 8.404, 21.997], [0.245, 9.775, 20.199], [8.984, 0.69, 19.564], [5.504, 3.154, 21.993], [0.261, 5.639, 23.768], [2.0, 1.679, 23.379], [2.993, 9.43, 15.208], [5.558, 0.289, 19.52], [7.374, 8.404, 18.172], [9.142, 4.594, 18.089], [0.255, 9.52, 22.273], [0.249, 0.385, 23.748], [9.006, 6.936, 23.393], [0.153, 8.449, 18.664], [7.253, 4.272, 22.29], [5.466, 5.23, 18.215], [3.751, 2.827, 23.809], [0.258, 8.082, 23.807], [4.343, 4.952, 16.025], [6.629, 10.32, 17.618], [5.06, 2.879, 10.175], [4.995, 1.37, 13.382], [0.321, 1.777, 19.751], [0.772, 0.983, 15.377], [9.178, 7.4, 14.544], [4.153, 10.388, 17.589], [6.518, 1.04, 14.635], [9.6, 9.988, 15.358], [3.889, 3.4, 18.355], [1.392, 2.766, 14.291], [2.205, 5.584, 16.189], [6.556, 7.026, 16.76], [1.693, 7.228, 18.002], [0.822, 3.756, 16.152], [7.4, 3.333, 18.439], [7.316, 4.554, 20.186]]}, "structure_after_r2SCAN": {"cell_angstrom": [10.5, 10.5, 29.0], "elements": "Si O O Si O O O O O O O O O O Si O O O O Si O Si O Si O O O Si O O Si O Si Si O O O O O Si O O Si Si Si Si Si O O O O O O Si Si O O O Si Si Si Si O O O O O O Si Si O O O O O Hf O O Hf Hf O O O Hf Hf O Hf O Hf O O Hf O O O O O O O O O O Hf Hf O Hf O Hf Hf Hf O O Hf O O O O O O O O Hf O O O O O O Hf O O Hf O Hf Hf O Hf O Hf Hf Hf O O O O O Hg Hg O O Hg O O Hg Lu Lu Lu O O O Lu O", "tags": "011000001100101101111111010100100110011011101011111001101100001100000110122221121212221222111222221221211121111121112211121121211222111122212122111111111111111111", "positions_angstrom": [[5.218, 5.362, 7.951], [0.831, 6.557, 14.519], [8.97, 3.518, 9.32], [4.324, 3.213, 6.062], [1.137, 1.319, 5.878], [6.629, 0.207, 6.08], [0.399, 10.289, 8.032], [4.559, 6.758, 7.392], [5.846, 6.818, 11.964], [3.234, 6.813, 13.486], [2.836, 3.386, 5.42], [2.194, 7.564, 6.608], [0.841, 8.102, 9.874], [7.838, 1.337, 8.198], [1.89, 3.397, 9.281], [9.664, 5.977, 10.118], [4.456, 1.588, 6.191], [9.022, 9.292, 9.667], [7.489, 7.343, 14.07], [0.222, 1.541, 11.245], [5.438, 5.734, 9.527], [4.463, 9.717, 9.363], [3.73, 0.145, 10.462], [5.57, 5.436, 16.542], [0.028, 6.51, 5.46], [1.121, 0.151, 11.413], [10.154, 7.907, 7.613], [0.175, 6.989, 10.871], [5.563, 3.87, 5.186], [4.366, 4.037, 7.485], [2.702, 0.098, 11.75], [4.326, 9.26, 6.24], [7.028, 4.199, 5.888], [9.879, 4.82, 9.019], [9.572, 7.828, 11.755], [3.38, 8.829, 8.604], [7.637, 2.713, 6.096], [5.328, 8.538, 10.049], [2.988, 9.225, 12.542], [1.472, 2.885, 6.157], [1.223, 6.266, 11.84], [7.308, 9.02, 11.98], [6.505, 7.953, 12.975], [0.607, 7.782, 6.29], [1.826, 6.01, 13.318], [0.201, 0.11, 6.411], [8.331, 8.427, 10.856], [7.517, 7.29, 10.018], [1.131, 2.329, 10.181], [0.104, 2.267, 12.654], [5.228, 8.62, 13.748], [1.792, 2.91, 7.748], [9.182, 0.542, 6.099], [5.957, 7.058, 10.354], [8.238, 2.079, 9.611], [9.522, 5.233, 7.509], [6.904, 2.226, 10.511], [3.317, 3.715, 9.911], [10.381, 8.952, 8.845], [7.81, 1.194, 6.596], [5.103, 0.162, 6.632], [3.623, 8.076, 7.179], [0.991, 4.732, 9.204], [9.296, 1.252, 10.525], [5.194, 0.178, 8.24], [0.514, 9.245, 5.576], [6.644, 5.122, 7.183], [0.252, 3.848, 5.684], [9.777, 5.136, 5.922], [3.605, 8.358, 13.766], [3.134, 1.422, 12.627], [8.309, 4.967, 5.2], [5.804, 7.76, 18.654], [5.881, 7.686, 21.752], [5.882, 4.967, 21.568], [2.384, 6.222, 23.149], [2.383, 4.968, 21.568], [4.152, 3.937, 19.96], [9.356, 5.196, 19.441], [5.879, 0.966, 23.141], [7.506, 0.967, 19.456], [4.129, -0.327, 23.506], [4.359, 1.037, 19.493], [7.63, 8.804, 22.038], [0.631, 3.559, 22.055], [2.378, 2.441, 21.759], [2.678, -0.049, 16.247], [7.627, 2.114, 23.575], [9.378, 0.966, 23.144], [9.38, 2.445, 21.762], [9.486, 1.374, 17.687], [5.785, 5.648, 19.666], [9.495, 6.628, 17.842], [7.63, 7.368, 23.572], [2.374, -0.282, 21.554], [9.384, 4.972, 21.574], [9.377, -0.281, 21.555], [2.382, 7.688, 21.751], [0.602, 6.354, 19.853], [0.628, 2.113, 23.577], [5.879, -0.285, 21.554], [3.985, 9.089, 19.886], [4.13, 3.556, 22.048], [2.462, 0.113, 19.495], [0.701, 3.795, 19.827], [3.837, 7.892, 18.057], [4.132, 7.37, 23.57], [2.328, 5.205, 19.513], [5.896, 0.287, 16.06], [0.648, 2.694, 17.971], [6.054, 1.823, 17.226], [3.917, 6.469, 19.586], [5.881, 6.22, 23.15], [7.666, 6.37, 19.517], [7.747, 9.021, 19.825], [4.37, 6.555, 16.638], [7.627, -0.328, 23.51], [4.134, 4.925, 23.523], [4.027, 1.049, 15.415], [2.424, 1.374, 17.764], [2.175, 4.507, 13.758], [4.131, 8.805, 22.034], [9.534, 9.128, 17.791], [2.524, 4.015, 17.91], [7.632, 4.925, 23.528], [2.088, 9.218, 17.908], [9.382, 7.691, 21.76], [0.546, 9.085, 19.953], [9.355, 0.012, 19.412], [5.881, 2.44, 21.756], [0.639, 4.926, 23.531], [2.377, 0.966, 23.142], [3.024, 8.772, 15.174], [5.907, -0.417, 19.301], [7.712, 7.72, 17.89], [9.493, 3.935, 17.898], [0.632, 8.806, 22.036], [0.626, -0.328, 23.511], [9.384, 6.223, 23.156], [0.549, 7.758, 18.428], [7.63, 3.559, 22.053], [5.796, 4.544, 17.964], [4.128, 2.114, 23.572], [0.635, 7.369, 23.57], [4.699, 4.338, 15.704], [7.079, 9.603, 17.163], [5.077, 2.885, 10.19], [5.153, 1.247, 13.213], [0.644, 1.111, 19.548], [1.077, 0.516, 15.12], [9.382, 6.948, 14.271], [4.526, 9.767, 17.333], [6.75, 0.742, 14.316], [9.962, 10.276, 16.009], [4.268, 2.718, 18.157], [1.571, 2.429, 14.093], [2.605, 5.066, 16.028], [6.956, 6.294, 16.53], [2.072, 6.604, 17.716], [1.141, 3.264, 16.0], [7.751, 2.668, 18.195], [7.68, 3.867, 19.943]]}, "run_times": ["melt and quench of 2 cells with the learned potential PET-MAD, 64 runs (162 atoms): 2,402 to 5,779 s each on 4 vCPUs (AMD EPYC, Intel Xeon).", "r²SCAN relaxation, 122 runs (162 atoms): 155 to 1,559 s each on 16 vCPUs (AMD EPYC, Intel Xeon).", "HSE06 single point, 3 runs (162 atoms): 502 to 911 s each on 16 vCPUs (AMD EPYC, Intel Xeon)."]}